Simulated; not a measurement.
{"formula": "ZnBe3Te4", "space_group": "P-43m", "property": "point defect", "of": {"defect": "Zn vacancy"}, "method": {"name": "r²SCAN supercell at one k-point, searched from several starting structures in PBEsol, corrected for its size, and set against HSE06's band edges", "program": "VASP 6.6.1, with our DFT code for the band edges and the permittivity, and pydefect 0.10.1 for the correction", "known_error": "This sort of defect wasn't checked systematically, but donors' levels deeper than 0.1 eV were 0.4 eV from measured ones on average, and anion vacancies' 0.6 eV, and localised holes were up to 0.8 eV too deep; formation energies were 0.5 eV off for Schottky and Frenkel pairs, nearly all in halides, and a like calculation of neutral oxygen vacancies was 0.8 eV off."}, "notes": ["At a charge of 0 or above, the vacancy's holes can bond the anions around it in many ways. So further starting structures brought those anions together, or moved one towards the empty site. The most promising new structures, if any, were also relaxed in r²SCAN, and count where it finds them clearly lower. A still lower one isn't ruled out.", "The remaining notes are on the crystal's structure and ground state.", "The gap in r²SCAN is typically 20 to 30% too narrow, by our tests.", "With spin–orbit coupling a gap in r²SCAN is usually too narrow, so it needn't be nearer the real one than the gap without."], "caution": "Some of these results are doubtful; see the notes after them.", "structure": {"cell": {"a": 5.777}, "sites": [["Zn", "1a", 0, 0, 0], ["Be", "3c", 0, 0.5, 0.5], ["Te", "4e", 0.2595, 0.2595, 0.2595]], "relaxed_in": "r²SCAN", "starting_structure": "a calculated one, made by putting other elements into a structure from the Materials Project or the Crystallography Open Database and relaxing it with the learned potential PET-OMat"}, "values": {"host_band_gap_eV": 2.71, "stable_charges": [0, -1, -2], "further_charges_may_be_stable": true, "transition_levels": [{"charges": "0/-1", "above_valence_band_eV": null, "below_conduction_band_eV": null}, {"charges": "-1/-2", "above_valence_band_eV": 0.9, "below_conduction_band_eV": 1.81, "kind": "hole localised at the defect"}], "formation_energy_with_fermi_level_at_valence_band_top_eV": {"+1": 1.96, "0": 1.89, "-1": 2.07, "-2": 2.97}, "formation_energy_with_fermi_level_in_mid_gap_eV": 0.26, "growth_for_these_energies": {"favours_the_defect": "most", "chemical_potentials_from_elements_at_0_K_eV": {"Zn": -1.14}, "in_equilibrium_with": ["the phases into which the crystal would decompose, in its place", "elemental Te", "solid ZnTe from the Materials Project"]}, "opposite_growth": {"chemical_potentials_from_elements_at_0_K_eV": {"Zn": -0.21}, "in_equilibrium_with": ["the phases into which the crystal would decompose, in its place", "elemental Be", "solid BeTe from the Materials Project", "solid ZnTe from the Materials Project"], "adds_to_formation_energy_eV": 0.93}, "unpaired_electrons": {"0": 0, "-1": 1, "-2": 0}}, "ground_state": {"method": "r²SCAN", "program": "our DFT code", "energy_above_hull_meV_per_atom": 17, "magnetic_order": "none"}, "notes_on_the_results": {"notes": ["Charges from +4 to −2 were calculated, in a supercell of 48 atoms whose images lie 10.0 Å apart. There, at one mean-value k-point, away from Γ, VASP relaxed 34 defect structures with PBEsol, and then, with r²SCAN, the best at each charge that the defect held. A relaxation stops, often at its first step in the second functional, once it is predicted to gain under 4 meV more in the first or 8 meV in the second, and that gain is counted. One that runs out of steps may have up to 50 meV left. The size correction (after Kumagai and Oba) uses a static permittivity of 8.8.", "Aligned by the mean electrostatic potential, HSE06's valence-band top lies 0.28 eV below r²SCAN's, and its conduction-band bottom 0.18 eV above r²SCAN's, whose gap is 2.26 eV with the supercell's settings. These values leave out spin–orbit coupling, which narrows the ground state's gap by 0.28 eV. Unless it is said below, a deep level stays put while those edges move, so its depth changes by that edge's shift.", "The level (0/−1) isn't settled, since if the localised hole comes out too deep, it comes out too near the valence band. The crossing (0/−2) doesn't depend on that, and lies 0.54 eV above the valence-band top. At the level (−1/−2) the hole is localised on a single Te (one with 3 Be neighbours). Its energy is taken from the orbital that it empties, in the distorted cell with that orbital filled, since r²SCAN would spread it out, and moves with the valence-band top from r²SCAN to HSE06. In our tests holes that spread this far over their neighbours came out 0.2 to 0.3 eV too deep in a cell of the usual size. It isn't clear whether one of its orbitals shifts with a band edge from r²SCAN to HSE06, which leaves its donor level unsettled.", "At a charge of −2, its 4 nearest Te (at first 2.60 Å away) move about 0.15 Å inwards. At a charge of 0, its 4 nearest Te (at first 2.60 Å away) move about 0.1 Å inwards. At a charge of −1 the defect has the localised hole. 48% of its orbital is on one Te, with 11% on another Te nearby. The first Te's 3 bonds to Be, of 2.43 Å, lengthen by between 0.04 and 0.08 Å.", "These energies put the crystal 17 meV per atom above its competing phases of other formulas, which is within the functional's error, so it is taken as level with them, which narrows the chemical potentials' range or fixes them.", "The following capture's numbers are only for information, and aren't settled, since the carrier is loosely trapped, and in GaN such a one's emission came out 0.8 eV too low. At a charge of −1 the defect can capture an electron from the conduction-band bottom, which frees 1.81 eV. The atoms then move, by 1.9 amu^½ Å in mass-weighted distance, and give 0.20 eV to phonons, so the emission peaks at 1.60 eV. Of that relaxation, 0.07 eV is the correction for the cell's size, mostly for the ions' polarisation beyond it. The motion and its forces are only those within the cell. By the forces that set off that motion, the phonons' mean energy is 43 meV, and so the Huang–Rhys factor is 4.7. That makes the band 0.22 eV wide at half its height in the cold, and 0.27 eV at 300 K. The two states' parabolas cross 3.1 eV up, which is the classical barrier to capture without light. Any error in HSE06's gap passes into these energies.", "These numbers aren't settled, and are only for information. Counted from the valence-band top, the runs put the level (0/−1) at 0.18 eV.", "With the Fermi level at the valence-band top, the formation energy is 3.42 eV at a charge of +4, 2.90 eV at +3 and 3.03 eV at +2. By these runs those charges are never stable, and in a larger cell the defect may not keep them.", "With the Fermi level less than 1.23 eV below the conduction-band bottom its energy is below zero, so it would form until it had pushed the Fermi level back.", "HSE06 often makes so wide a gap too narrow, by a few tenths of an eV or, in the widest, by over 2 eV, so levels may lie further from one edge or both than is given, and one just inside the true gap may be missed. The edges' error also passes into the formation energies of charged states, and of those with a shallow or localised carrier."]}, "run_times": {"this_property": ["Our DFT code, r²SCAN single point (8 atoms, 54 k-points): 6 s on 4 vCPUs (AMD EPYC).", "Our DFT code, HSE06 single point (8 atoms, 54 k-points): 15 s on 16 vCPUs (AMD EPYC).", "Our DFT code, r²SCAN single point with band energies (8 atoms, 5×5×5 k-mesh, bands at 4 k-points): 8 s on 4 vCPUs (AMD EPYC).", "Our DFT code, r²SCAN DFPT Γ-point phonons, permittivity and Born charges with their ground state (8 atoms, 5×5×5 k-mesh, further k-points of its own for the field's response): 18 s on 16 vCPUs (AMD EPYC).", "pydefect, finite-size charge corrections, 42 runs: 1 to 4 s each on 4 vCPUs (AMD EPYC), summing to 96 s.", "Its runs, timed or not, include those on the perfect crystal, and any on an element, but not those behind its hull of competing phases."]}}